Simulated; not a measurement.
{"formula": "BaSr3In3", "space_group": "R-3m", "property": "relaxed structure and formation energy", "method": {"name": "r²SCAN", "program": "dft", "known_error": "On alloys and other crystals with few anions or none in our tests, it missed measured formation enthalpies by 0.05 eV per atom and volumes by 1.5% on average. Its competing phases and elements may have used any of our builds. Put on one zero, their energies agreed within 0.13 meV per atom in nine of ten, but about one magnetic run in fifty ended in another state."}, "notes": ["A learned potential took the relaxation's first steps, and DFT finished it. No distortion of lower symmetry was looked for, except any that an order of spins or orbitals brings, so the crystal may be unstable against one.", "The hull is built from a list of measured and predicted phases of these elements, in the same method. Most of those were relaxed by a learned potential and then loosely by DFT, which in a few left the potential's cell as it was.", "The states at the Fermi level are averaged over about 0.1 eV.", "The formation energy is relative to bcc Ba, fcc Sr (ferromagnetic in r²SCAN, unlike the real metal; the moments lower that metal by about 8 meV per Sr atom) and tetragonal In.", "Our list of phases has no other structure of this formula, so none was compared."], "structure": {"cell": {"a": 11.63, "c": 7.058}, "sites": [["Ba", "3a", 0, 0, 0], ["Sr", "9e", 0.5, 0, 0], ["In", "9d", 0.5, 0, 0.5]], "relaxed_in": "r²SCAN", "before_relaxation": {"source": "a calculated one from the Alexandria database", "space_group": "R-3m", "cell": {"a": 11.683, "c": 7.074}, "sites": [["Ba", "3a", 0, 0, 0], ["Sr", "9e", 0.5, 0, 0], ["In", "9d", 0.5, 0, 0.5]]}}, "values": {"formation_energy_eV_per_atom": -0.445, "energy_above_hull_meV_per_atom": 66, "cohesive_energy_eV_per_atom": 2.53, "band_gap_eV": 0.0, "states_at_fermi_level_per_eV_per_atom": 0.78, "unenhanced_sommerfeld_coefficient_mJ_per_K2_per_mol_of_atoms": 1.84, "density_g_per_cm3": 4.49, "volume_Å3_per_atom": 39.37, "magnetic_order": "none", "dimensions_of_bonding": 3, "is_polar": false, "nearest_neighbours_Å": {"Sr–In": 3.53, "Ba–In": 3.56}, "neighbours": {"Ba": "6 In at 3.56 Å and 6 Sr at 4.10 Å", "Sr": "6 In (2 at 3.53 and 4 at 3.56 Å), 4 Sr at 4.10 Å and 2 Ba at 4.10 Å", "In": "6 Sr (2 at 3.53 and 4 at 3.56 Å) and 2 Ba at 3.56 Å"}, "lowest_mixture_of_other_formulas": [{"formula": "Sr3In2", "space_group": "C2/c", "share_of_atoms": 0.714, "formation_energy_eV_per_atom": -0.484, "structure_is_by_analogy": true}, {"formula": "BaIn", "space_group": "Cmcm", "share_of_atoms": 0.286, "formation_energy_eV_per_atom": -0.579, "structure_is_from": "the Materials Project"}], "energy_above_that_mixture_meV_per_atom": 66}, "notes_on_the_results": {"notes": ["No lower state came from starting with parallel or opposed spins. The first, coarse run had moments, which died in the relaxation."]}, "run_times": {"relaxation_and_ground_state": ["The learned potential PET-MAD, first guess at the structure, which DFT may not use (7 atoms): 15 s on 4 vCPUs (AMD EPYC).", "r²SCAN single point, 9 runs: from 8 s (7 atoms, 5×5×5 k-mesh, light settings) to 27 s (14 atoms, 54 k-points, spin-polarised, light settings) on 4 vCPUs (AMD EPYC), summing to 2.1 min.", "r²SCAN single point, 3 runs (14 atoms, spin-polarised, light settings): from 18 s (54 k-points) to 19 s (80 k-points) on 16 vCPUs (AMD EPYC), summing to 56 s.", "r²SCAN relaxation, 3 runs (7 atoms, 4 steps): from 9 s (7×7×7 k-mesh) to 15 s (175 k-points, spin-polarised) on 16 vCPUs (AMD EPYC), summing to 37 s.", "r²SCAN single point with band energies (7 atoms, 6×6×6 k-mesh, bands at 116 k-points): 9 s on 16 vCPUs (AMD EPYC).", "Together these used 36 vCPU-minutes."]}}